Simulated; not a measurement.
{"formula": "Yb2YTaO7", "space_group": "Cmcm", "property": "relaxed structure and formation energy", "method": {"name": "r²SCAN", "program": "our DFT code", "known_error": "On oxides and halides in our tests, it missed measured formation enthalpies by 0.07 eV per atom and volumes by 1% on average. Its competing phases and elements may have used any of our builds. Put on one zero, their energies agreed within 0.13 meV per atom in nine of ten, but about one magnetic run in fifty ended in another state."}, "notes": ["A learned potential took the relaxation's first steps, and DFT finished it. No distortion of lower symmetry was looked for, except any that an order of spins or orbitals brings, so the crystal may be unstable against one.", "The values with spin–orbit coupling rest on a further run, with no atom moved and the spins started along c. All the others leave it out. In our tests on six compounds, our DFT code and VASP differed by 0.01 eV per atom on average in the coupling's effect on the formation energy.", "The hull is built from a list of measured and predicted phases of these elements, in the same method. Most of those were relaxed by a learned potential and then loosely by DFT, which in a few left the potential's cell as it was.", "In our tests the cohesive energies of 22 transition metals missed by 0.4 eV per atom on average, and a compound carries its elements' errors in proportion.", "A label such as O1 counts that element's sites, in the structure's order.", "The formation energy is relative to fcc Yb, hcp Y (ferromagnetic in r²SCAN, unlike the real metal; the moments lower that metal by about 40 meV per Y atom), bcc Ta and O₂ molecules.", "Our list of phases has no other structure of this formula, so none was compared.", "r²SCAN binds trivalent Yb too weakly, by about 0.6 eV for each Yb atom beyond its usual error, and divalent YbCl₂ by 0.4, in our tests against measurement. It also puts Yb's filled 4f levels too high, which narrows the gap of a compound of divalent Yb or closes it.", "Beside the open 4f shell of trivalent Ce, Eu or Yb, the gap in r²SCAN usually opens at the 4f levels, and was 4 to 8 times too narrow in our tests on five oxides.", "With spin–orbit coupling a gap in r²SCAN is usually too narrow, so it needn't be nearer the real one than the gap without.", "r²SCAN can choose the wrong magnetic order, or give one to a crystal that really has none."], "caution": "Some of these results are doubtful; see the notes after them.", "structure": {"cell": {"a": 7.3, "b": 10.392, "c": 7.432}, "sites": [["Yb", "8g", 0.2335, 0.2663, 0.25], ["Y", "4a", 0, 0, 0], ["Ta", "4b", 0, 0.5, 0], ["O", "4c", 0, 0.1402, 0.25], ["O", "4c", 0, 0.4322, 0.25], ["O", "4c", 0, 0.8689, 0.25], ["O", "16h", 0.1996, 0.3746, 0.533]], "relaxed_in": "r²SCAN", "before_relaxation": {"source": "a guess, made by putting other elements into another crystal's structure, and relaxing or resizing it with learned potentials", "space_group": "Cmcm", "cell": {"a": 7.363, "b": 10.38, "c": 7.408}, "sites": [["Yb", "8g", 0.2329, 0.2665, 0.25], ["Y", "4a", 0, 0, 0], ["Ta", "4b", 0, 0.5, 0], ["O", "4c", 0, 0.1405, 0.25], ["O", "4c", 0, 0.4319, 0.25], ["O", "4c", 0, 0.8678, 0.25], ["O", "16h", 0.199, 0.3744, 0.5331]]}}, "values": {"formation_energy_eV_per_atom": -3.524, "energy_above_hull_meV_per_atom": 0, "cohesive_energy_eV_per_atom": 6.8, "band_gap_eV": 0.82, "gap_is_direct": false, "least_direct_gap_eV": 0.86, "density_g_per_cm3": 8.58, "volume_Å3_per_atom": 12.81, "magnetic_order": "antiferromagnetic", "kind_of_order_is_decided_in_this_method": false, "net_moment_μB_per_formula_unit": 0.0, "formation_energy_with_spin_orbit_eV_per_atom": -3.544, "band_gap_with_spin_orbit_eV": 0.7, "dimensions_of_bonding": 3, "is_polar": false, "nearest_neighbours_Å": {"Ta–O": 1.97, "Yb–O": 2.15, "Y–O": 2.3}, "neighbours": {"Yb": "7 O at 2.15 to 2.42 Å", "Y": "8 O (2 at 2.30, 2 at 2.36 and 4 at 2.56 Å) [distorted YO₈ cube]", "Ta": "6 O (4 at 1.97 and 2 at 1.99 Å) [TaO₆ octahedron, angles 83 to 97°]", "O1 and O3": "2 Yb at 2.15 to 2.22 Å and 2 Y at 2.30 to 2.36 Å", "O2": "2 Ta at 1.99 Å (138° apart) and 2 Yb at 2.42 Å", "O4": "1 Ta at 1.97 Å, 2 Yb at 2.23 and 2.40 Å and 1 Y at 2.56 Å"}, "shortest_distances_of_other_pairs_Å": {"Yb–Yb": 3.41, "Yb–Ta": 3.5, "Yb–Y": 3.62, "Y–Ta": 3.65, "Y–Y": 3.72, "Ta–Ta": 3.72}, "lowest_mixture_of_other_formulas": [{"formula": "YTaO4", "space_group": "P2/c", "share_of_atoms": 0.545, "formation_energy_eV_per_atom": -3.563, "structure_is_from": "the Materials Project"}, {"formula": "Yb2O3", "space_group": "Ia-3", "share_of_atoms": 0.455, "formation_energy_eV_per_atom": -3.469, "structure_is_from": "the Materials Project"}], "energy_above_that_mixture_meV_per_atom": -4}, "notes_on_the_results": {"notes": ["The lowest orders that were compared lie within 1 meV per magnetic atom of each other, so in this method the crystal would order only below about 10 K, if at all, unless other pairs of spins couple more strongly.", "Through its 7 O, Yb shares edges with 3 Yb, 4 Y and 2 Ta, and corners with 1 Yb and 2 Ta. Through its 8 O, Y shares edges with 8 Yb, 2 Y and 2 Ta. Through its 6 O, Ta shares edges with 4 Yb and 2 Y, and corners with 4 Yb and 2 Ta (Ta–O–Ta 138°).", "The relaxed crystal is itself among the listed phases, one built by analogy with a form of Dy₂YTaO₇.", "The magnetic order is undecided, since the lowest states are too close to rank with confidence.", "The gap depends on the order: in r²SCAN and on the same k-points, another state, with a net moment of 1.0 μB per formula unit, has a gap that is 0.13 eV narrower.", "The band gap is indirect, from the zone-boundary point k = (0, 1, 0) to a point near k = (0.42, 0.22, 0). The least direct gap lies at the zone-boundary point k = (0, 1, 0). Here k is in the reciprocal axes of the conventional cell."]}, "run_times": {"relaxation_and_ground_state": ["The learned potential PET-MAD, first guess at the structure, which DFT may not use (22 atoms): 14 s on 4 vCPUs (Intel Xeon).", "Our DFT code, r²SCAN single point, 6 runs (22 atoms): from 16 s (48 k-points, light settings) to 59 s (48 k-points, spin-polarised, light settings) on 4 vCPUs (Intel Xeon), summing to 3.8 min.", "Our DFT code, r²SCAN single point, 15 runs (spin-polarised): from 8 s (22 atoms, 48 k-points, light settings) to 45 s (22 atoms, 144 k-points) on 16 vCPUs, summing to 6.1 min.", "Our DFT code, r²SCAN relaxation (22 atoms, 60 k-points, spin-polarised, 6 steps): 14 s on 16 vCPUs (AMD EPYC).", "Our DFT code, r²SCAN single point with band energies, 3 runs (22 atoms, spin-polarised): from 18 s (48 k-points, bands at 17 k-points) to 80 s (144 k-points, bands at 151 k-points) on 16 vCPUs (Intel Xeon), summing to 2.0 min.", "Our DFT code, r²SCAN+SOC single point with band energies, 2 runs (22 atoms, 48 k-points): 22 s (bands at 17 k-points) and 40 s (with a search for the band edges over many further k-points) on 16 vCPUs.", "Together these used 2.8 vCPU-hours."]}}